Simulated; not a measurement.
{"formula": "BaAu2BiSb", "space_group": "P2_1/m", "property": "relaxed structure and formation energy", "method": {"name": "r²SCAN+rVV10", "program": "our DFT code"}, "notes": ["The values with spin–orbit coupling rest on a further run, with no atom moved. All the others leave it out. In our tests on six compounds, our DFT code and VASP differed by 0.01 eV per atom on average in the coupling's effect on the formation energy.", "The hull is built from a list of measured and predicted phases of these elements, in the same method. Most of those were relaxed by a learned potential and then loosely by DFT, which in a few left the potential's cell as it was.", "In our tests the cohesive energies of 22 transition metals missed by 0.4 eV per atom on average, and a compound carries its elements' errors in proportion.", "Without spin–orbit coupling, which lowers free atoms of Tl, Pb, Bi and Po, the cohesive energy is too high.", "The states at the Fermi level are averaged over about 0.1 eV.", "A label such as Au1 counts that element's sites, in the structure's order.", "The formation energy is relative to bcc Ba, fcc Au, rhombohedral Bi and rhombohedral Sb.", "Our list of phases has no other structure of this formula, so none was compared."], "values": {"formation_energy_eV_per_atom": -0.647, "energy_above_hull_meV_per_atom": 0, "cohesive_energy_eV_per_atom": 3.69, "band_gap_eV": 0.0, "states_at_fermi_level_per_eV_per_atom": 0.3, "unenhanced_sommerfeld_coefficient_mJ_per_K2_per_mol_of_atoms": 0.7, "density_g_per_cm3": 10.52, "volume_Å3_per_atom": 27.21, "magnetic_order": "none", "formation_energy_with_spin_orbit_eV_per_atom": -0.636, "band_gap_with_spin_orbit_eV": 0.0, "states_at_fermi_level_with_spin_orbit_per_eV_per_atom": 0.32, "dimensions_of_bonding": 3, "is_polar": false, "nearest_neighbours_Å": {"Au–Sb": 2.67, "Au–Bi": 2.95, "Ba–Au": 3.37}, "neighbours": {"Ba": "8 Au at 3.37 to 3.94 Å, 4 Sb (2 at 3.56 and 2 at 3.81 Å) and 4 Bi (2 at 3.88 and 2 at 3.92 Å) [1 more Sb at 4.11 Å]", "Au1": "1 Sb at 2.67 Å, 4 Bi (2 at 2.95, 1 at 2.97 and 1 at 3.04 Å) and 4 Ba (2 at 3.64 and 2 at 3.74 Å)", "Au2": "4 Sb (2 at 2.82, 1 at 2.83 and 1 at 2.84 Å), 2 Au at 3.03 Å and 4 Ba (1 at 3.37, 2 at 3.65 and 1 at 3.94 Å) [2 more Au at 3.90 Å]", "Bi": "4 Au (2 at 2.95, 1 at 2.97 and 1 at 3.04 Å), 4 Bi (2 at 3.41 and 2 at 3.46 Å) and 4 Ba (2 at 3.88 and 2 at 3.92 Å) [distorted cuboctahedron]", "Sb": "5 Au at 2.67 to 2.84 Å and 4 Ba (2 at 3.56 and 2 at 3.81 Å) [1 more Ba at 4.11 Å]"}, "lowest_mixture_of_other_formulas": [{"formula": "BaAuSb", "space_group": "P6_3/mmc", "share_of_atoms": 0.6, "formation_energy_eV_per_atom": -1.061, "structure_is_from": "the Materials Project"}, {"formula": "AuBi", "space_group": "P6_3/mmc", "share_of_atoms": 0.4, "formation_energy_eV_per_atom": -0.004, "structure_is_from": "Alexandria"}], "energy_above_that_mixture_meV_per_atom": -9}, "structure": {"cell": {"a": 4.922, "b": 4.797, "c": 11.527, "beta": 90.97}, "sites": [["Ba", "2e", 0.2361, 0.25, 0.2351], ["Au", "2e", 0.2442, 0.25, 0.6494], ["Au", "2e", 0.8123, 0.25, 0.0025], ["Bi", "2e", 0.7465, 0.25, 0.5002], ["Sb", "2e", 0.3067, 0.25, 0.8803]], "relaxed_in": "r²SCAN+rVV10", "before_relaxation": {"source": "a calculated one from the Open Quantum Materials Database", "space_group": "P2_1/m", "cell": {"a": 5.017, "b": 4.865, "c": 11.72, "beta": 91.19}, "sites": [["Ba", "2e", 0.2313, 0.25, 0.2356], ["Au", "2e", 0.2515, 0.25, 0.6511], ["Au", "2e", 0.8112, 0.25, 0.0001], ["Bi", "2e", 0.7482, 0.25, 0.5005], ["Sb", "2e", 0.3083, 0.25, 0.8819]]}}, "notes_on_the_results": {"notes": ["DFT reaches this structure both by itself and after a learned potential has taken the relaxation's first steps. No distortion of lower symmetry was looked for, except any that an order of spins or orbitals brings, so the crystal may be unstable against one.", "No lower state came from starting with parallel or opposed spins.", "Its electrons could fill whole bands, but these overlap the next by at least 1.48 eV."], "on_the_method": {"known_error": "On compounds with a large volume per atom in our tests, it missed measured formation enthalpies by 0.06 eV per atom and volumes by 1.7% on average. Its competing phases and elements may have used any of our builds. Put on one zero, their energies agreed within 0.13 meV per atom in nine of ten, but about one magnetic run in fifty ended in another state."}}, "run_times": {"relaxation_and_ground_state": ["The learned potential PET-MAD, first guess at the structure, which DFT may not use (10 atoms): 11 s on 4 vCPUs (AMD EPYC).", "Our DFT code, r²SCAN+rVV10 single point, 5 runs (10 atoms): from 15 s (140 k-points, light settings) to 19 s (32 k-points, spin-polarised) on 4 vCPUs (AMD EPYC), summing to 85 s.", "Our DFT code, r²SCAN+rVV10 single point, 9 runs: from 8 s (10 atoms, 120 k-points, spin-polarised, light settings) to 39 s (20 atoms, 64 k-points, spin-polarised, light settings) on 16 vCPUs, summing to 2.6 min.", "Our DFT code, r²SCAN+rVV10 relaxation, 3 runs (10 atoms): from 13 s (60 k-points, 5 steps) to 26 s (294 k-points, 5 steps) on 16 vCPUs, summing to 56 s.", "Our DFT code, r²SCAN+rVV10 single point with band energies (10 atoms, 168 k-points, bands at 244 k-points): 16 s on 16 vCPUs (AMD EPYC).", "Our DFT code, r²SCAN+rVV10 single point with density of states (10 atoms, 72 k-points, 576-point k-mesh for the density of states): 19 s on 16 vCPUs (AMD EPYC).", "Our DFT code, r²SCAN+rVV10+SOC single point with density of states (10 atoms, 72 k-points, 576-point k-mesh for the density of states): 54 s on 16 vCPUs (AMD EPYC).", "Together these used 87 vCPU-minutes."]}}